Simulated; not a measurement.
{"formula": "CoInSn", "space_group": "Fddd", "property": "core-level shift in X-ray photoemission", "of": {"line": "Co 2p", "reference": "CoTe₂, in space group 164"}, "method": {"name": "r²SCAN without spin–orbit coupling, with a core electron lifted to the Fermi level on one atom in a supercell of 36 atoms, and the valence electrons relaxed (ΔSCF). Our own script subtracts the reference crystal's result", "program": "VASP 6.6.1", "known_error": "Our only tests on magnets were ten lines of Fe, Co, Ni, NiO, Co₃Sn₂S₂, CuBi₂O₄ and VN (to which r²SCAN gives moments), of which divalent Cu's lay 1.5 eV below the measured one, and the others from 0.7 below to 0.4 above, while in ionic oxides without moments most lines were about 1 eV too high."}, "notes": ["A positive shift is a higher binding energy than the reference's. The initial-state part is from the level's depth in the ground state, and the screening part is positive where the hole is screened less well than in the reference. Satellites, vibrations and surfaces are left out.", "The level's depth is from the crystal's own cell, and the screening part from two runs of the supercell with the same settings, with the hole and without. There the hole's atom is a species of its own, and the others may have softer PAW files.", "The reference was calculated at its structure as relaxed in r²SCAN+rVV10.", "The remaining notes are on the crystal's structure and ground state.", "r²SCAN puts the magnetic metals Cr, Fe and Co too low in energy beside many of their compounds, so one that has been made can seem unstable, most of all where that element is among its competing phases. r²SCAN puts grey tin, the reference for Sn, about 0.1 eV per atom too far below white tin, the metal (against the real difference in Mehl et al., arXiv:2010.07168). So a metal's formation energy can be about 0.1 eV too high for each Sn atom, as our fit to measured intermetallics also finds, with a wide scatter. That changes its energy above the hull only where elemental Sn is a competing phase."], "caution": "Some of these results are doubtful; see the notes after them.", "structure": {"origin_choice": 2, "cell": {"a": 5.164, "b": 9.57, "c": 17.763}, "sites": [["Co", "16g", 0.125, 0.125, 0.2527], ["In", "16f", 0.125, 0.2836, 0.125], ["Sn", "16g", 0.125, 0.125, 0.54]], "relaxed_in": "r²SCAN", "starting_structure": "a calculated one from the Alexandria database"}, "values": {"binding_energy_from_the_fermi_level_eV": 777.75, "binding_energy_shift_eV": -0.31, "initial_state_part_eV": 0.06, "screening_part_eV": -0.37, "counted_from": "the Fermi level", "reference_counted_from": "the Fermi level"}, "ground_state": {"method": "r²SCAN", "program": "our DFT code", "energy_above_hull_meV_per_atom": 92, "magnetic_order": "antiferromagnetic"}, "notes_on_the_results": {"notes": ["The spins were started in the crystal's antiferromagnetic order. The reference, CoTe₂, is calculated with no moments allowed, so any shift includes what the moments themselves do. The calculated moment on Co, if it is real, would split the line into a multiplet. That is left out, since the level is averaged over both spins, so a spectrum's tallest peak may lie elsewhere. The hole changes its atom's valence moment from 0.9 to 0.0 μB. A real line then has satellites, and this is the energy of its best screened part.", "The remaining notes are on the crystal's structure and ground state.", "DFT often gives a metal weak moments that the real one lacks, so this one's may not be real."]}, "run_times": {"this_property": ["VASP, r²SCAN ground state with its core levels, 2 runs: 1.9 min (3 atoms, 3,600 k-points) and 2.3 h (12 atoms, 480 k-points, spin-polarised) on 16 vCPUs (AMD EPYC).", "VASP, r²SCAN ΔSCF core-level binding energy from a ground state and a core-hole run, 2 runs: 18 min (54 atoms, 25 k-points) and 23 min (36 atoms, 32 k-points, spin-polarised) on 16 vCPUs (AMD EPYC).", "Together these used 49 vCPU-hours.", "Its runs, timed or not, include those on its reference."]}}